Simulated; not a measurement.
{"formula": "NaAgPuS3", "space_group": "P2_1/m", "property": "effective masses", "method": {"name": "r²SCAN without spin–orbit coupling or phonons, as the bare bands' conductivity masses, averaged over each edge's carriers at 300 K", "program": "The DFT code and BoltzTraP2 26.3.1", "known_error": "We have no test on magnets or on bands as narrow as its electrons', whose masses depend strongly on the functional, and whose real carriers often hop as small polarons."}, "notes": ["A carrier's mass is the harmonic mean over directions.", "The distance to the next band is the least at one k-point, among the states within 0.1 eV of the edge.", "A density-of-states mass is that of one band with both spins which would hold as many carriers.", "The moments are held in their order, which a real crystal may have lost at 300 K. Another order, even of nearly the same energy, can halve or double a heavy mass.", "In reality an actinide's 5f bands are much changed by spin–orbit coupling and by correlation, which are left out, so the figures for any edge that is made of them are only a rough guide.", "Coordinates of k are in the reciprocal axes of the conventional cell.", "The remaining notes are on the crystal's structure and ground state.", "A partly filled 5f shell has several states in r²SCAN, and a calculation can end in one that is up to 0.1 eV per atom above the lowest, with another gap and another ranking of the magnetic orders.", "r²SCAN puts the filled 5f levels of plutonium too high and the empty ones too low, so the real gap may be much wider than r²SCAN's.", "r²SCAN can choose the wrong magnetic order, or give one to a crystal that really has none."], "caution": "Some of these results are doubtful; see the notes after them.", "values": {"electron_mass_mₑ": 6.3, "electron_masses_by_direction_mₑ": {"at 3° from [101]": 3.3, "along b": 7.5, "at 17° from [10−1]": 25}, "electron_density_of_states_mass_mₑ": 6.3, "effective_density_of_conduction_states_at_300_K_per_cm3": 3.9e+20, "conduction_bottom_at": "near k = (0, 0.37, 0)", "distance_to_the_next_conduction_band_of_its_spin_eV": 0.0, "distance_to_the_conduction_bottom_of_the_other_spin_eV": 1.34, "hole_mass_mₑ": 1.3, "hole_masses_by_direction_mₑ": {"at 7° from [101]": 0.76, "along b": 1.2, "at 21° from a": 7.0}, "hole_density_of_states_mass_mₑ": 1.6, "effective_density_of_valence_states_at_300_K_per_cm3": 5.1e+19, "valence_top_at": "zone-boundary point k = (0.5, 0, −0.5)", "distance_to_the_next_valence_band_of_its_spin_eV": 0.0, "distance_to_the_valence_top_of_the_other_spin_eV": 0.28}, "structure": {"cell": {"a": 7.122, "b": 4.09, "c": 9.969, "beta": 101.52}, "sites": [["Na", "2e", 0.1305, 0.25, 0.1666], ["Ag", "2e", 0.8514, 0.25, 0.4414], ["Pu", "2e", 0.3703, 0.25, 0.8237], ["S", "2e", 0.0147, 0.25, 0.6895], ["S", "2e", 0.5147, 0.25, 0.3125], ["S", "2e", 0.721, 0.25, 0.0093]], "relaxed_in": "r²SCAN", "starting_structure": "a calculated one from the Alexandria database"}, "ground_state": {"method": "r²SCAN", "program": "dft", "energy_above_hull_meV_per_atom": 21, "magnetic_order": "ferromagnetic", "kind_of_order_is_decided_in_this_method": false}, "notes_on_the_results": {"notes": ["The gap of these bands, 0.35 eV, is well under HSE06's, 1.14, so their edges may be other states than the real ones, or have other shapes.", "The remaining notes are on the crystal's structure and ground state.", "The ground state's moments on plutonium are the spins alone, without the orbital moments that spin–orbit coupling brings. The real moments on plutonium, and their order, may be quite different, or they may vanish.", "The magnetic order is undecided, since the lowest states are too close to rank with confidence.", "The gap depends on the order: in r²SCAN and on the same k-points, another state, with opposed spins and no net moment, has a gap that is 0.07 eV wider."]}, "run_times": {"this_property": ["r²SCAN single point with band energies, 7 runs (12 atoms, 144 k-points, spin-polarised): from 52 s (bands at 1 k-point) to 2.0 min (bands at 255 k-points) on 16 vCPUs (Intel Xeon), summing to 9.4 min.", "BoltzTraP2, band interpolation and Boltzmann transport (12 atoms, 13 bands, 823 irreducible k-points): 32 s on 4 vCPUs (AMD EPYC).", "Together these used 2.6 vCPU-hours."]}}